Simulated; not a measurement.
{"formula": "AgZn2GaSe4", "space_group": "I-42m", "property": "point defect", "of": {"defect": "Mg on Ga's site"}, "method": {"name": "HSE06 supercell at one k-point, with the atoms held where r²SCAN left them after a search in PBEsol, and corrected for its size", "program": "VASP 6.6.1, with our DFT code for the band gap and the permittivities, and pydefect 0.10.1 for the correction", "known_error": "Only two deep acceptors' levels were checked, which were 0.06 and 0.13 eV deeper than measured; it binds localised holes less deeply than our study in r²SCAN, by up to 2 eV in the widest gaps."}, "notes": ["Charges from +1 to −1 were calculated, in a supercell of 48 atoms whose images lie 10.8 Å apart. There, at one mean-value k-point, away from Γ, VASP relaxed nine defect structures with PBEsol, and then, with r²SCAN, the best at each charge that the defect held. A relaxation stops, often at its first step in the second functional, once it is predicted to gain under 4 meV more in the first or 8 meV in the second, and that gain is counted. One that runs out of steps may have up to 50 meV left. The size correction (after Kumagai and Oba) uses a static permittivity of 10.0 to 10.1 by axis.", "Only the nearest neighbours are listed, so longer bonds may be left out.", "A shallow level's depth isn't the hybrid's own, since the model takes its mass and permittivity from the study in r²SCAN.", "The remaining notes are on the crystal's structure and ground state.", "r²SCAN puts Cu's and Ag's filled d levels too high, so such a compound's gap is typically 0.6 to 1.1 eV too narrow, and can close."], "caution": "The crystal's structure or ground state is in some doubt; see the notes after the results.", "values": {"host_band_gap_eV": 1.84, "stable_charges": [0, -1], "further_charges_may_be_stable": true, "transition_levels": [{"charges": "0/-1", "above_valence_band_eV": 0.06, "below_conduction_band_eV": 1.77, "kind": "shallow acceptor"}]}, "structure": {"cell": {"a": 5.823, "c": 11.212}, "sites": [["Ag", "2a", 0, 0, 0], ["Zn", "4d", 0, 0.5, 0.25], ["Ga", "2b", 0, 0, 0.5], ["Se", "8i", 0.2346, 0.2346, 0.3707]], "relaxed_in": "r²SCAN", "starting_structure": "a calculated one from the Materials Project"}, "ground_state": {"method": "r²SCAN", "program": "our DFT code", "energy_above_hull_meV_per_atom": 9, "magnetic_order": "none"}, "notes_on_the_results": {"notes": ["VASP then ran HSE06 on two of the defect's structures and on the perfect cell, with the atoms held. Those are the states that were stable in r²SCAN or might become so, and the hybrid hasn't tested any other charge. The valence-band top is the perfect cell's highest level, moved by r²SCAN's step from its k-point to the true top, and the gap of 1.8 eV is HSE06's by our DFT code.", "As the Fermi level rises through the gap, the defect's charge goes from 0 to −1. (0/−1) is shallow: no deeper state of its hole was found, and a hydrogen-like model with a calculated band mass of 0.48 free-electron masses binds it by roughly 0.064 eV. No positive state was found to be stable in the gap (but no starting structure put a second hole into the first one's distortion).", "Counting from the valence-band top, the study from r²SCAN's energies, in the same gap, has (0/−1) at 0.13 eV. That study's energy at a charge of 0 isn't plain r²SCAN's, whose self-interaction tends to spread a carrier. The trapped hole's energy is taken from its orbital, as calculated in the same structure without that carrier.", "At a charge of −1, it has 4 Se at 2.51 Å, where Ga had 4 Se at 2.42 Å.", "The remaining notes are on the crystal's structure and ground state.", "Learned potentials relaxed some other structures of this formula and put them higher, and DFT didn't calculate them, so one may still be lower."]}, "run_times": {"this_property": ["Our DFT code, r²SCAN single point (8 atoms, 75 k-points): 5 s on 4 vCPUs (Intel Xeon 6975P-C).", "Our DFT code, HSE06 single point (8 atoms, 75 k-points): 35 s on 16 vCPUs (AMD EPYC).", "Our DFT code, r²SCAN single point with band energies (8 atoms, 5×5×5 k-mesh, bands at 4 k-points): 9 s on 4 vCPUs (AMD EPYC).", "Our DFT code, r²SCAN DFPT Γ-point phonons, permittivity and Born charges with their ground state (8 atoms, 147 k-points, 8×8×8 k-mesh for the density and further k-points of its own for the field's response): 74 s on 16 vCPUs (AMD EPYC).", "pydefect, finite-size charge corrections, 12 runs: 2 to 3 s each on 4 vCPUs, summing to 25 s.", "Its runs, timed or not, include those on the perfect crystal, and the semilocal search for the defect's structures."]}}